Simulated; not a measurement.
{"formula": "Sr2GdCu2RuO8", "space_group": "P4/mmm", "property": "magnetic moments under pressure", "method": {"name": "r²SCAN, from cells of slightly less and more volume with the shape and atoms relaxed, at 0 K", "program": "dft", "known_error": "In our tests of r²SCAN on three strongly magnetic metals, the net moment's fall with pressure was within 12% of the measured one in two of them, but three times too small in YFe₂, and in 29 crystals whose d ln m/d ln V was 1 or more, another meta-GGA found no magnetic order in half, and typically differed by a factor of two in the rest."}, "notes": ["The remaining notes are on the crystal's structure and ground state.", "A real form can lie above another if it is made at high pressure or temperature. DFT can also misrank two forms, as r²SCAN puts rutile above anatase, and hcp Co above bcc.", "r²SCAN binds monovalent Cu in oxides too weakly against divalent Cu and the metal, by about 0.1 eV for each Cu atom in our test against measurement. So it makes Cu₂O unstable against CuO and Cu, though the real one is stable.", "Without a U, r²SCAN can turn an insulating oxide or halide with moments into a metal.", "r²SCAN can give a metal moments that are too large, or that the real one lacks, and can choose the wrong order."], "caution": "The crystal's structure or ground state is in some doubt; see the notes after the results.", "values": {"log_moment_slope_with_log_volume": 0.09, "hydrostatic_bulk_modulus_GPa": 143}, "measured": ["Measured: bulk modulus 147 GPa (tetragonal Gd-1212, powder, 298 K, Birch-Murnaghan fit to 32 GPa, B0' = 8.5, synchrotron XRD).", "Measured: bulk modulus 147 GPa (tetragonal, powder, Birch-Murnaghan fit to 32 GPa, with pressure derivative 8.5, synchrotron XRD)."], "structure": {"cell": {"a": 3.847, "c": 11.508}, "sites": [["Sr", "2g", 0, 0, 0.307], ["Gd", "1a", 0, 0, 0], ["Cu", "2h", 0.5, 0.5, 0.1409], ["Ru", "1d", 0.5, 0.5, 0.5], ["O", "2e", 0, 0.5, 0.5], ["O", "2h", 0.5, 0.5, 0.3317], ["O", "4i", 0, 0.5, 0.1288]], "relaxed_in": "r²SCAN", "starting_structure": "a calculated one from the Materials Project"}, "ground_state": {"method": "r²SCAN", "program": "dft", "energy_above_hull_meV_per_atom": 22, "magnetic_order": "antiferromagnetic"}, "notes_on_the_results": {"notes": ["With 2% less and more volume (steps of 0.02 in ln V), and the shape and atoms relaxed, in the same magnetic order, the pressure changes by +2.98 and −2.72 GPa, which is a bulk modulus of 143 GPa. Each 1% of volume changes a by 0.22% and c by 0.56%.", "The integral of the spin density's size, which is 0.77 μB per atom, changes by −0.19% when squeezed and by +0.17% when stretched, so d ln m/d ln V is 0.09.", "The remaining notes are on the crystal's structure and ground state.", "Another structure of this formula, one from the Materials Project in space group P4/mbm, lies 15 meV per atom below the crystal.", "The ground state leaves out spin–orbit coupling, which is strong on Ru, and can change or remove the moments, and with them the order and any gap."]}, "run_times": {"this_property": ["r²SCAN relaxation in a fixed cell, 5 runs (28 atoms, 243 k-points, spin-polarised): from 37 s (3 steps) to 85 s (5 steps) on 16 vCPUs, summing to 4.9 min."]}}